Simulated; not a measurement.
{"formula": "BaCaPt4", "space_group": "F-43m", "property": "electric field gradients and quadrupole couplings", "method": {"name": "r²SCAN", "program": "dft", "known_error": "These runs use's own PAW data, which differ from the ground state's."}, "notes": ["The gradients are for atoms at rest. Vzz is the tensor's principal value of largest size.", "Spin–orbit coupling is left out, which can move the gradients at and beside Pt. In our tests it moved some heavy elements' by next to nothing, and Bi's in Bi₂Se₃ by over half.", "We haven't compared a gradient at Pt with measurement, so the known error doesn't cover it."], "structure": {"cell": {"a": 7.832}, "sites": [["Ba", "4a", 0, 0, 0], ["Ca", "4c", 0.25, 0.25, 0.25], ["Pt", "16e", 0.6245, 0.6245, 0.6245]], "relaxed_in": "r²SCAN", "starting_structure": "a calculated one from the Alexandria database"}, "values": {"sites": {"Ba": {"Vzz_1e21_V_per_m2": 0.0}, "Ca": {"Vzz_1e21_V_per_m2": 0.0}, "Pt": {"Vzz_1e21_V_per_m2": -27.2, "asymmetry": 0.0, "Vzz_axis": "along ⟨111⟩"}}}, "ground_state": {"method": "r²SCAN", "program": "dft", "energy_above_hull_meV_per_atom": 50, "magnetic_order": "none"}, "notes_on_the_results": {"notes": ["Among the atoms of Pt, Vzz lies along 4 different directions.", "By Löwdin's projections in the DFT code, Pt's d orbitals hold 9.04 electrons, and dxy + dx²−y² − (dxz + dyz)/2 − dz² is +0.16, with z along the axis of Vzz. These counts move charge from anions to cations, so they compare only between sites with like neighbours, and to about 0.03 electron. A positive imbalance makes Vzz more positive, but uneven p orbitals, which aren't counted, often outweigh it.", "The gradient at Pt is what is left of large parts that cancel."]}, "run_times": {"this_property": ["r²SCAN single point with electric field gradients (6 atoms, 15×15×15 k-mesh): 59 s on 4 vCPUs (Intel Xeon).", "r²SCAN single point with electric field gradients on a coarser k-mesh as a check (6 atoms, 12×12×12 k-mesh): 14 s on 4 vCPUs (Intel Xeon).", "r²SCAN single point (6 atoms, 9×9×9 k-mesh): 7 s on 4 vCPUs (AMD EPYC).", "Together these used 5.3 vCPU-minutes."]}}